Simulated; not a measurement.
{"formula": "BaCuMg2S4", "space_group": "Cmcm", "property": "band gap", "method": {"name": "HSE06, without phonons or spin–orbit coupling", "program": "dft", "known_error": "In our tests HSE06 closed several narrow gaps, of up to 0.3 eV, and an optical one of 0.75 eV. A zero can also be false where the real crystal has a lower symmetry."}, "notes": ["The calculation keeps the crystal's symmetry, so it could miss a gap that needs orbitals or charges to order, or atoms to pair."], "structure": {"cell": {"a": 3.828, "b": 13.15, "c": 13.149}, "sites": [["Ba", "4c", 0, 0.1159, 0.25], ["Cu", "4c", 0, 0.841, 0.25], ["Mg", "8f", 0, 0.3742, 0.0512], ["S", "4a", 0, 0, 0], ["S", "4c", 0, 0.4308, 0.25], ["S", "8f", 0, 0.2565, 0.6077]], "relaxed_in": "r²SCAN", "starting_structure": "a calculated one from the Alexandria database"}, "values": {"band_gap_eV": 0.0}, "ground_state": {"method": "r²SCAN", "program": "dft", "energy_above_hull_meV_per_atom": 103, "band_gap_eV": 0.0, "magnetic_order": "none"}, "run_times": {"this_property": ["HSE06 single point with band energies (16 atoms, 40 k-points, bands at 6 k-points): 36 s on 16 vCPUs (AMD EPYC).", "HSE06 single point (16 atoms, 40 k-points): 23 s on 16 vCPUs (AMD EPYC).", "Together these used 16 vCPU-minutes."]}}